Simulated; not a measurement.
{"series": "The ions of Ti(SH)ₙ, in the gas", "what_changes": "the number of SH ligands, n", "about": "These values are gathered from the members' own records, and the series may have further members that aren't given here. A pair of members is compared in the methods that have both. The methods disagree on it if two put it in opposite orders, each by more than any stated margin, and it's otherwise too close to tell if one is within that margin. Signs are counted likewise. A percentage is null where the mean size is within the margin. Agreement between methods doesn't show that they're right.", "quantities": [{"quantity": "the vertical ionisation energy, in eV", "methods_and_checks": ["Single points in PySCF, in a triple-zeta basis with diffuse functions (quadruple zeta for CCSD(T)), on ωB97X-D3(BJ) structures, with a shared spin–orbit shift and, unless the value is vertical, zero-point energy. A member may never have been made. The check that follows covers only the members that are marked as within it. On 24 measured vertical ionisation energies of transition metals' compounds (d⁰ and d¹⁰ halides and oxides, metallocenes and two carbonyls), ωB97M-V is off by a mean of 0.22 eV (2.3%), which passes the limit of 5% that was set beforehand, as do its trends."], "members": [{"member": "Ti(SH)", "note": "The lowest state of Ti(SH)⁺ at the neutral's structure differs from the neutral's by more than one electron's orbital, so a spectrum's first strong band may be another's.", "ωB97M-V": 6.63, "PBE0-D3(BJ)": 6.76, "r²SCAN-D4": 6.85, "B2GP-PLYP-D3(BJ)": 6.65, "CCSD(T)": 6.71}, {"member": "Ti(SH)2", "ωB97M-V": 7.76, "PBE0-D3(BJ)": 7.68, "r²SCAN-D4": 7.58, "B2GP-PLYP-D3(BJ)": 7.65, "CCSD(T)": 7.72}, {"member": "Ti(SH)3", "note": "ωB97M-V is 0.41 eV from CCSD(T) for this value, so the main value is unsure. CCSD(T) is unsure, since its triples move it by 0.78 eV for this value.", "ωB97M-V": 8.36, "PBE0-D3(BJ)": 8.16, "r²SCAN-D4": 7.85, "B2GP-PLYP-D3(BJ)": 7.75, "CCSD(T)": 7.95}, {"member": "Ti(SH)4", "ωB97M-V": 9.84, "PBE0-D3(BJ)": 9.5, "r²SCAN-D4": 9.3, "B2GP-PLYP-D3(BJ)": 9.68, "CCSD(T)": 9.79}], "agreement": {"margin": 0.05, "all methods": {"on_each_member's_sign": {"agree": 4, "disagree": 0}, "on_each_pair's_order": {"agree": 6, "disagree": 0}}, "PBE0-D3(BJ) against ωB97M-V": {"on_each_member's_sign": {"agree": 4, "disagree": 0}, "on_each_pair's_order": {"agree": 6, "disagree": 0}, "mean_difference": -0.122, "mean_absolute_difference_as_percent_of_the_mean_size": 2.3, "mean_absolute_difference_in_changes_between_members_as_percent_of_their_mean_size": 15.0}, "r²SCAN-D4 against ωB97M-V": {"on_each_member's_sign": {"agree": 4, "disagree": 0}, "on_each_pair's_order": {"agree": 6, "disagree": 0}, "mean_difference": -0.252, "mean_absolute_difference_as_percent_of_the_mean_size": 4.4, "mean_absolute_difference_in_changes_between_members_as_percent_of_their_mean_size": 25.5}, "B2GP-PLYP-D3(BJ) against ωB97M-V": {"on_each_member's_sign": {"agree": 4, "disagree": 0}, "on_each_pair's_order": {"agree": 6, "disagree": 0}, "mean_difference": -0.215, "mean_absolute_difference_as_percent_of_the_mean_size": 2.8, "mean_absolute_difference_in_changes_between_members_as_percent_of_their_mean_size": 19.0}, "CCSD(T) against ωB97M-V": {"on_each_member's_sign": {"agree": 4, "disagree": 0}, "on_each_pair's_order": {"agree": 6, "disagree": 0}, "mean_difference": -0.105, "mean_absolute_difference_as_percent_of_the_mean_size": 1.8, "mean_absolute_difference_in_changes_between_members_as_percent_of_their_mean_size": 14.5}}}, {"quantity": "the adiabatic ionisation energy, in eV", "methods_and_checks": ["Single points in PySCF, in a triple-zeta basis with diffuse functions (quadruple zeta for CCSD(T)), on ωB97X-D3(BJ) structures, with a shared spin–orbit shift and, unless the value is vertical, zero-point energy. A member may never have been made. Each ion has the lowest form that any start reached. Other isomers weren't searched for, and may lie lower. The check that follows covers only the members that are marked as within it. On 23 measured adiabatic ionisation energies of transition metals' compounds (small oxides, carbonyls, Cp compounds and three monofluorides), ωB97M-V is off by a mean of 0.22 eV (2.9%), which passes the limit of 5% that was set beforehand, as do its trends."], "members": [{"member": "Ti(SH)", "ωB97M-V": 6.6, "PBE0-D3(BJ)": 6.72, "r²SCAN-D4": 6.81, "B2GP-PLYP-D3(BJ)": 6.63, "CCSD(T)": 6.68}, {"member": "Ti(SH)2", "ωB97M-V": 7.56, "PBE0-D3(BJ)": 7.47, "r²SCAN-D4": 7.37, "B2GP-PLYP-D3(BJ)": 7.43, "CCSD(T)": 7.48}, {"member": "Ti(SH)3", "note": "ωB97M-V is 0.39 eV from CCSD(T) for this value, so the main value is unsure. CCSD(T) is unsure, since its triples move it by 0.73 eV for this value.", "ωB97M-V": 8.0, "PBE0-D3(BJ)": 7.81, "r²SCAN-D4": 7.53, "B2GP-PLYP-D3(BJ)": 7.43, "CCSD(T)": 7.61}, {"member": "Ti(SH)4", "ωB97M-V": 9.1, "PBE0-D3(BJ)": 8.91, "r²SCAN-D4": 8.87, "B2GP-PLYP-D3(BJ)": 8.99, "CCSD(T)": 9.13}], "agreement": {"margin": 0.05, "all methods": {"on_each_member's_sign": {"agree": 4, "disagree": 0}, "on_each_pair's_order": {"agree": 5, "disagree": 0, "too_close_to_tell": 1}}, "PBE0-D3(BJ) against ωB97M-V": {"on_each_member's_sign": {"agree": 4, "disagree": 0}, "on_each_pair's_order": {"agree": 6, "disagree": 0}, "mean_difference": -0.0875, "mean_absolute_difference_as_percent_of_the_mean_size": 1.9, "mean_absolute_difference_in_changes_between_members_as_percent_of_their_mean_size": 13.0}, "r²SCAN-D4 against ωB97M-V": {"on_each_member's_sign": {"agree": 4, "disagree": 0}, "on_each_pair's_order": {"agree": 6, "disagree": 0}, "mean_difference": -0.17, "mean_absolute_difference_as_percent_of_the_mean_size": 3.5, "mean_absolute_difference_in_changes_between_members_as_percent_of_their_mean_size": 26.2}, "B2GP-PLYP-D3(BJ) against ωB97M-V": {"on_each_member's_sign": {"agree": 4, "disagree": 0}, "on_each_pair's_order": {"agree": 5, "disagree": 0, "too_close_to_tell": 1}, "mean_difference": -0.195, "mean_absolute_difference_as_percent_of_the_mean_size": 2.7, "mean_absolute_difference_in_changes_between_members_as_percent_of_their_mean_size": 22.9}, "CCSD(T) against ωB97M-V": {"on_each_member's_sign": {"agree": 4, "disagree": 0}, "on_each_pair's_order": {"agree": 6, "disagree": 0}, "mean_difference": -0.09, "mean_absolute_difference_as_percent_of_the_mean_size": 1.9, "mean_absolute_difference_in_changes_between_members_as_percent_of_their_mean_size": 19.1}}}, {"quantity": "the adiabatic electron affinity, in eV", "methods_and_checks": ["Single points in PySCF, in a triple-zeta basis with diffuse functions (quadruple zeta for CCSD(T)), on ωB97X-D3(BJ) structures, with a shared spin–orbit shift and, unless the value is vertical, zero-point energy. A member may never have been made. Each ion has the lowest form that any start reached. Other isomers weren't searched for, and may lie lower. The check that follows covers only the members that are marked as within it. On 36 measured adiabatic electron affinities of transition metals' compounds (mostly oxides and carbonyls, with only two halides), ωB97M-V is off by a mean of 0.20 eV (9.8%), which passes the limit of 12% that was set beforehand, as do its trends."], "members": [{"member": "Ti(SH)", "ωB97M-V": 1.09, "PBE0-D3(BJ)": 0.9, "r²SCAN-D4": 0.81, "B2GP-PLYP-D3(BJ)": 1.06, "CCSD(T)": 1.23}, {"member": "Ti(SH)2", "note": "The methods disagree on the spin of Ti(SH)2⁻: the quartet is lower in PBE0-D3(BJ) and r²SCAN-D4, by up to 0.05 eV. The relaxed Ti(SH)2⁻ is taken as the doublet in every method. In the reference determinant of B2GP-PLYP-D3(BJ), Ti(SH)2⁻ is a mixture of spins (⟨S²⟩ is 1.07, against 0.75 for a pure doublet), which makes B2GP-PLYP-D3(BJ) less sure.", "ωB97M-V": 1.38, "PBE0-D3(BJ)": 1.15, "r²SCAN-D4": 1.16, "B2GP-PLYP-D3(BJ)": 1.18, "CCSD(T)": 1.42}, {"member": "Ti(SH)3", "ωB97M-V": 1.96, "PBE0-D3(BJ)": 1.83, "r²SCAN-D4": 1.66, "B2GP-PLYP-D3(BJ)": 1.73, "CCSD(T)": 1.75}, {"member": "Ti(SH)4", "note": "ωB97M-V is 0.38 eV from CCSD(T) for this value, so the main value is unsure. CCSD(T) is unsure, since its triples move it by 0.63 eV for this value.", "ωB97M-V": 2.7, "PBE0-D3(BJ)": 2.48, "r²SCAN-D4": 2.18, "B2GP-PLYP-D3(BJ)": 2.15, "CCSD(T)": 2.32}], "agreement": {"margin": 0.05, "all methods": {"on_each_member's_sign": {"agree": 4, "disagree": 0}, "on_each_pair's_order": {"agree": 6, "disagree": 0}}, "PBE0-D3(BJ) against ωB97M-V": {"on_each_member's_sign": {"agree": 4, "disagree": 0}, "on_each_pair's_order": {"agree": 6, "disagree": 0}, "mean_difference": -0.193, "mean_absolute_difference_as_percent_of_the_mean_size": 10.8, "mean_absolute_difference_in_changes_between_members_as_percent_of_their_mean_size": 6.1}, "r²SCAN-D4 against ωB97M-V": {"on_each_member's_sign": {"agree": 4, "disagree": 0}, "on_each_pair's_order": {"agree": 6, "disagree": 0}, "mean_difference": -0.33, "mean_absolute_difference_as_percent_of_the_mean_size": 18.5, "mean_absolute_difference_in_changes_between_members_as_percent_of_their_mean_size": 17.0}, "B2GP-PLYP-D3(BJ) against ωB97M-V": {"on_each_member's_sign": {"agree": 4, "disagree": 0}, "on_each_pair's_order": {"agree": 6, "disagree": 0}, "mean_difference": -0.253, "mean_absolute_difference_as_percent_of_the_mean_size": 14.2, "mean_absolute_difference_in_changes_between_members_as_percent_of_their_mean_size": 29.4}, "CCSD(T) against ωB97M-V": {"on_each_member's_sign": {"agree": 4, "disagree": 0}, "on_each_pair's_order": {"agree": 6, "disagree": 0}, "mean_difference": -0.103, "mean_absolute_difference_as_percent_of_the_mean_size": 10.8, "mean_absolute_difference_in_changes_between_members_as_percent_of_their_mean_size": 33.5}}}, {"quantity": "the peak of the total cross section for ionisation by electrons, in Å²", "methods_and_checks": ["The binary-encounter-Bethe (BEB) model, on PySCF's Hartree–Fock orbitals with its threshold moved to DFT's ionisation energy, or on G₀W₀'s levels from ωB97X-D3(BJ). Both have core potentials beyond Ne. On 1 measured peak cross section of a transition metal's compound, BEB on Hartree–Fock's levels is off by 0.30 Å² (2.0%), but that is too few to judge."], "members": [{"member": "Ti(SH)", "BEB on Hartree–Fock's levels": 9.65, "BEB on G₀W₀'s levels": 10.0}, {"member": "Ti(SH)2", "BEB on Hartree–Fock's levels": 12.2, "BEB on G₀W₀'s levels": 13.3}, {"member": "Ti(SH)3", "BEB on Hartree–Fock's levels": 15.1, "BEB on G₀W₀'s levels": 16.6}, {"member": "Ti(SH)4", "BEB on Hartree–Fock's levels": 18.6, "BEB on G₀W₀'s levels": 20.7}], "agreement": {"BEB on G₀W₀'s levels against BEB on Hartree–Fock's levels": {"on_each_member's_sign": {"agree": 4, "disagree": 0}, "on_each_pair's_order": {"agree": 6, "disagree": 0}, "mean_difference": 1.26, "mean_absolute_difference_as_percent_of_the_mean_size": 9.1, "mean_absolute_difference_in_changes_between_members_as_percent_of_their_mean_size": 19.0}}}, {"quantity": "the mean static electronic polarisability, in Å³", "methods_and_checks": ["ωB97M-V without its VV10 term, in PySCF, with all electrons in x2c-TZVPPall and diffuse functions. The polarisability is the electronic part alone, from the dipole in small static fields. The check that follows covers only the members that are marked as within it. On 16 measured polarisabilities (of hydrides, halides, three metallocenes and OsO4), ωB97M-V is off by a mean of 0.31 Å³ (3.6%), which passes the limit of 6% that was set beforehand, as do its trends."], "members": [{"member": "Ti(SH)", "note": "It has no value, since the dipole didn't change linearly with the field."}, {"member": "Ti(SH)2", "ωB97M-V": 13.8}, {"member": "Ti(SH)3", "ωB97M-V": 15.7}, {"member": "Ti(SH)4", "ωB97M-V": 19.2}]}]}